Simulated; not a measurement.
{"formula": "Mg3VO4", "space_group": "Cmmm", "property": "Bader charges", "method": {"name": "r²SCAN+U (U = 1 eV on V), with Bader's analysis of the density", "program": "our DFT code", "known_error": "In our tests on over 100 crystals, our DFT code's and VASP's mean charges of an element differed by 0.01 e in the median, and by about 0.3 e at most, in perchlorates, where our DFT code's match a calculation with all the electrons."}, "notes": ["A Bader charge is not an oxidation state: in a salt it's usually smaller, and in an alloy it also counts how the atoms share the space.", "Our own script averages the atoms' charges, and gives any maximum of the density on a bond between two like atoms of a non-metal or metalloid to those atoms.", "The remaining notes are on the crystal's structure and ground state.", "In our tests on oxides, the gap in r²SCAN with a U missed measured ones by 0.5 eV on average, and was about as often too wide as too narrow.", "r²SCAN+U can choose the wrong magnetic order, or give one to a crystal that really has none."], "caution": "The crystal's structure or ground state is in some doubt; see the notes after the results.", "structure": {"cell": {"a": 6.017, "b": 8.494, "c": 2.976}, "sites": [["Mg", "2a", 0, 0, 0], ["Mg", "4f", 0.25, 0.25, 0.5], ["V", "2b", 0.5, 0, 0], ["O", "4h", 0.2414, 0, 0.5], ["O", "4i", 0, 0.2467, 0]], "relaxed_in": "r²SCAN+U (U = 1 eV on V)", "starting_structure": "a calculated one from the Open Quantum Materials Database"}, "values": {"mean_charges_e": {"Mg": 1.75, "V": 1.45, "O": -1.67}, "mean_basin_volumes_Å3": {"Mg": 4.5, "V": 9.4, "O": 13.3}}, "ground_state": {"method": "r²SCAN+U", "program": "our DFT code", "energy_above_hull_meV_per_atom": 6, "magnetic_order": "antiferromagnetic"}, "notes_on_the_results": {"notes": ["The remaining notes are on the crystal's structure and ground state.", "The lowest calculated mixture of competing phases rests on the fitted energy of V, with which that metal's compounds are usually off by 0.1 eV for each of its atoms, and seldom by over 0.3. Alloys and other metal-rich compounds of V are left out in r²SCAN+U, and one of them might lower the mixture."]}, "run_times": {"this_property": ["Our DFT code, r²SCAN+U single point with Bader charges (16 atoms, 288 k-points, spin-polarised): 9 s on 16 vCPUs (AMD EPYC)."]}}